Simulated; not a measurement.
{"formula": "Hf3SnO8", "space_group": "P2", "property": "Seebeck coefficient against doping and temperature", "of": {"carriers": "holes"}, "method": {"name": "Boltzmann equation at a constant relaxation time, on r²SCAN's bands with spin–orbit coupling", "program": "The DFT code and BoltzTraP2 26.3.1"}, "notes": ["BoltzTraP2 interpolated the bands from 256 k-points that symmetry leaves distinct, and misses further points near the edges by about 1 meV.", "Each mass is that of one parabolic band with as many holes and the same conductivity or Seebeck coefficient.", "The values without an axis are for grains of all orientations side by side. In so low a symmetry the axes are the conductivity's principal ones, which are found anew at each doping and temperature.", "While one sign of carrier conducts, the coefficient depends on how the relaxation time changes with energy, and not on its length. The second set of values has scattering in proportion to the density of states, which in doped crystals missed measurements by more, nearly always falling short, and sometimes had the wrong sign.", "Doping only moves the Fermi level in the static crystal's bands, which is crude at 10²¹ per cm³. Phonon drag and polarons are left out, and whether the crystal can be so doped or so heated isn't calculated.", "The remaining notes are on the crystal's structure and ground state.", "The gap in r²SCAN is typically 20 to 30% too narrow, by our tests."], "caution": "Some of these results are doubtful; see the notes after them.", "structure": {"cell": {"a": 4.882, "b": 5.728, "c": 5.217, "beta": 90.51}, "sites": [["Hf", "1a", 0, 0, 0], ["Hf", "1b", 0, 0.6424, 0.5], ["Hf", "1c", 0.5, 0.4998, 0], ["Sn", "1d", 0.5, 0.1474, 0.5], ["O", "2e", 0.2208, 0.7115, 0.83], ["O", "2e", 0.231, 0.9239, 0.329], ["O", "2e", 0.2729, 0.4225, 0.3251], ["O", "2e", 0.2752, 0.2105, 0.8249]], "relaxed_in": "r²SCAN", "starting_structure": "a calculated one from the Materials Project"}, "values": {"net_doping_per_cm3": [1e+18, 1e+19, 1e+20, 1e+21], "seebeck_coefficient_microvolt_per_K": {"300 K": [734, 536, 340, 161], "600 K": [836, 637, 440, 248], "900 K": [884, 686, 488, 292]}, "seebeck_coefficient_with_scattering_by_density_of_states_microvolt_per_K": {"300 K": [652, 454, 261, 89], "600 K": [763, 565, 368, 179], "900 K": [831, 633, 435, 243]}, "seebeck_coefficient_by_axis_microvolt_per_K": {"best conducting": {"300 K": [721, 523, 326, 142], "600 K": [820, 622, 424, 233], "900 K": [879, 681, 483, 288]}, "second": {"300 K": [741, 543, 352, 205], "600 K": [867, 668, 470, 274], "900 K": [896, 698, 500, 301]}, "third": {"300 K": [763, 564, 364, 154], "600 K": [826, 627, 430, 238], "900 K": [877, 679, 481, 285]}}, "conductivity_over_relaxation_time_1e18_per_ohm_m_s": {"300 K": [0.0076, 0.076, 0.75, 6.6], "600 K": [0.0052, 0.052, 0.51, 4.8], "900 K": [0.004, 0.04, 0.4, 3.9]}, "conductivity_over_relaxation_time_by_axis_1e18_per_ohm_m_s": {"best conducting": {"300 K": [0.013, 0.13, 1.3, 11], "600 K": [0.0076, 0.076, 0.76, 6.9], "900 K": [0.0057, 0.057, 0.56, 5.4]}, "second": {"300 K": [0.0053, 0.053, 0.53, 5.2], "600 K": [0.0048, 0.048, 0.48, 4.7], "900 K": [0.0041, 0.041, 0.41, 4.0]}, "third": {"300 K": [0.0046, 0.046, 0.46, 4.1], "600 K": [0.0031, 0.031, 0.31, 2.8], "900 K": [0.0023, 0.023, 0.23, 2.2]}}, "fermi_level_below_the_valence_band_top_eV": {"300 K": [-0.15, -0.09, -0.03, 0.04], "600 K": [-0.38, -0.26, -0.14, -0.01], "900 K": [-0.63, -0.45, -0.27, -0.09]}, "conductivity_mass_in_electron_masses": {"300 K": [3.7, 3.7, 3.8, 4.2], "600 K": [5.5, 5.5, 5.5, 5.9], "900 K": [7.0, 7.0, 7.0, 7.3]}, "seebeck_mass_in_electron_masses": {"300 K": [6.4, 6.4, 6.5, 6.8], "600 K": [7.1, 7.1, 7.1, 7.2], "900 K": [6.9, 6.9, 6.9, 6.9]}, "highest_power_factor_over_relaxation_time_1e10_W_per_m_K2_s": {"300 K": 17, "600 K": 29, "900 K": 33}, "doping_at_that_power_factor_per_cm3": {"300 K": 1e+21, "600 K": 1e+21, "900 K": 1e+21}, "seebeck_coefficient_at_that_power_factor_microvolt_per_K": {"300 K": 161, "600 K": 248, "900 K": 292}, "gap_of_these_bands_eV": 4.41}, "ground_state": {"method": "r²SCAN", "program": "dft", "energy_above_hull_meV_per_atom": 34, "magnetic_order": "none"}, "notes_on_the_results": {"notes": ["The bands have a gap of 4.41 eV, against a gap of 4.41 eV without spin–orbit coupling.", "Within 0.3 eV of their top, the valence bands have maxima at Γ (one valley), at Γ (one valley, 0.08 eV lower), at a point near k = (0.33, 0, 0.07) (one valley, 0.14 eV lower), at Γ (one valley, 0.20 eV lower) and further off at other points. Here k is in the reciprocal axes of the conventional cell. Valleys with a barrier of under 15 meV between them count as one.", "The highest power factor is sought among the dopings of 10¹⁷ to 10²¹ per cm³ that give the coefficient the carriers' own sign, and leave the Fermi level within 0.5 eV of the gap. At 300, 600 and 900 K it is still rising at one of those limits."], "on_the_method": {"known_error": "In our only tests with gaps over 1 eV in r²SCAN, on three oxides and TiCoSb, whose gaps reach 2.2 eV, it fell short of all 14 measured coefficients, typically by a third."}}, "run_times": {"this_property": ["r²SCAN+SOC single point with band energies, 3 runs (12 atoms, 72 k-points): from 15 s (bands at 5 k-points) to 60 s (bands at 205 k-points) on 16 vCPUs (AMD EPYC), summing to 1.9 min.", "BoltzTraP2, band interpolation and Boltzmann transport (12 atoms, 22 bands, 256 irreducible k-points): 13 s on 4 vCPUs (AMD EPYC).", "BoltzTraP2, band interpolation and search for valleys (12 atoms, 22 bands, 256 irreducible k-points): 5 s on 4 vCPUs (AMD EPYC).", "Together these used 31 vCPU-minutes."]}}